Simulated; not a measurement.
{"formula": "Zn4P6N12Te", "space_group": "I-43m", "property": "Seebeck coefficient against doping and temperature", "of": {"carriers": "electrons"}, "method": {"name": "Boltzmann equation at a constant relaxation time, on HSE06's bands with spin–orbit coupling, as our own script fitted them to its levels and r²SCAN's", "program": "The DFT code and BoltzTraP2 26.3.1", "known_error": "In our only tests with gaps over 1 eV in r²SCAN, on three oxides and TiCoSb, whose gaps reach 2.2 eV, it fell short of all 14 measured coefficients, typically by a third."}, "notes": ["BoltzTraP2 interpolated the bands from 48 k-points that symmetry leaves distinct, and misses further points near the edges by about 2 meV.", "Each mass is that of one parabolic band with as many electrons and the same conductivity or Seebeck coefficient.", "While one sign of carrier conducts, the coefficient depends on how the relaxation time changes with energy, and not on its length. The second set of values has scattering in proportion to the density of states, which in doped crystals missed measurements by more, nearly always falling short, and sometimes had the wrong sign.", "Doping only moves the Fermi level in the static crystal's bands, which is crude at 10²¹ per cm³. Phonon drag and polarons are left out, and whether the crystal can be so doped or so heated isn't calculated.", "The remaining notes are on the crystal's structure and ground state.", "The gap in r²SCAN is typically 20 to 30% too narrow, by our tests.", "With spin–orbit coupling a gap in r²SCAN is usually too narrow, so it needn't be nearer the real one than the gap without."], "caution": "Some of these results are doubtful; see the notes after them.", "structure": {"cell": {"a": 8.3}, "sites": [["Zn", "8c", 0.1804, 0.1804, 0.1804], ["P", "12d", 0.25, 0.5, 0], ["N", "24g", 0.1423, 0.1423, 0.4172], ["Te", "2a", 0, 0, 0]], "relaxed_in": "r²SCAN", "starting_structure": "a guess, made by putting other elements into another crystal's structure, and relaxing or resizing it with learned potentials"}, "values": {"net_doping_per_cm3": [1e+18, 1e+19, 1e+20, 1e+21], "seebeck_coefficient_microvolt_per_K": {"300 K": [-576, -379, -194, -57], "600 K": [-670, -472, -277, -109], "900 K": [-727, -528, -332, -153]}, "seebeck_coefficient_with_scattering_by_density_of_states_microvolt_per_K": {"300 K": [-499, -305, -138, -24], "600 K": [-602, -405, -214, -51], "900 K": [-656, -458, -262, -83]}, "conductivity_over_relaxation_time_1e18_per_ohm_m_s": {"300 K": [0.026, 0.26, 2.8, 28], "600 K": [0.027, 0.27, 2.7, 25], "900 K": [0.025, 0.25, 2.4, 22]}, "fermi_level_above_the_conduction_band_bottom_eV": {"300 K": [-0.1, -0.04, 0.04, 0.19], "600 K": [-0.26, -0.14, -0.01, 0.17], "900 K": [-0.45, -0.27, -0.09, 0.14]}, "conductivity_mass_in_electron_masses": {"300 K": [1.1, 1.1, 1.0, 1.0], "600 K": [1.0, 1.0, 1.0, 1.1], "900 K": [1.1, 1.1, 1.2, 1.3]}, "seebeck_mass_in_electron_masses": {"300 K": [1.9, 1.9, 2.0, 1.9], "600 K": [2.0, 2.0, 2.0, 2.0], "900 K": [2.0, 2.0, 2.0, 2.1]}, "highest_power_factor_over_relaxation_time_1e10_W_per_m_K2_s": {"300 K": 12, "600 K": 31, "900 K": 51}, "doping_at_that_power_factor_per_cm3": {"300 K": 3e+20, "600 K": 6e+20, "900 K": 1e+21}, "seebeck_coefficient_at_that_power_factor_microvolt_per_K": {"300 K": -126, "600 K": -142, "900 K": -153}, "gap_of_these_bands_eV": 5.63}, "ground_state": {"method": "r²SCAN", "program": "dft", "energy_above_hull_meV_per_atom": 0, "magnetic_order": "none"}, "notes_on_the_results": {"notes": ["The bands are r²SCAN's, corrected by a fit to HSE06's own levels at 34 k-points. Near the edges the fit misses a point that is left out of it by about 5 meV, on average.", "The bands have a gap of 5.63 eV, against a gap of 4.88 eV in r²SCAN with spin–orbit coupling.", "Within 0.3 eV of their bottom, the conduction bands have minima at Γ (one valley), at Γ (one valley, shared by 2 bands, 0.05 eV higher) and at Γ (one valley, 0.12 eV higher). Near the valence band's top the fit misses one of HSE06's own levels by 45 meV.", "The highest power factor is sought among the dopings of 10¹⁷ to 10²¹ per cm³ that give the coefficient the carriers' own sign, and leave the Fermi level within 0.5 eV of the gap. At 900 K it is still rising at one of those limits."]}, "run_times": {"this_property": ["r²SCAN+SOC single point with band energies, 5 runs (23 atoms, 32 k-points): from 10 s (bands at 2 k-points) to 46 s (bands at 70 k-points) on 16 vCPUs, summing to 1.7 min.", "Gaussian-process model of a hybrid's correction to the bands, 3 runs: 2 to 3 s each on 4 vCPUs (AMD EPYC), summing to 7 s.", "HSE06+SOC single point with band energies, 4 runs (23 atoms, 3×3×3 k-mesh, light settings): from 96 s (bands at 6 k-points) to 5.5 min (bands at 9 k-points) on 32 vCPUs, summing to 12 min.", "BoltzTraP2, band interpolation and Boltzmann transport (23 atoms, 28 bands, 48 irreducible k-points): 13 s on 4 vCPUs (AMD EPYC).", "BoltzTraP2, band interpolation and search for valleys (23 atoms, 28 bands, 48 irreducible k-points): 3 s on 4 vCPUs (AMD EPYC).", "Together these used 6.7 vCPU-hours."]}}